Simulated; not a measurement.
{"title": "Solution and diffusion of Br in amorphous Ti₃₅Si₂₂N₄₃", "host": "amorphous Ti₃₅Si₂₂N₄₃", "guest": "Br", "method": "Plane-wave PAW DFT in VASP 6.6.1, as means over periodic cells of 100 to 120 atoms that learned potentials quenched. The learned potential PET-MAD-S 1.6 mapped the guest's sites and hops. r²SCAN chose among them, and relaxed the lowest site and the highest saddle. PBEsol and RPBE are single points on those structures, scaled to their own volumes of the host, and may themselves prefer others. The searches, relaxations and vibrations used 400 eV, the k-point (¼, ¼, ¼), Gaussian smearing of 0.15 eV and, for most elements, cheaper PAW files. The final single points used 500 eV, a shifted 2×2×2 mesh and smearing of 0.1 eV, extrapolated to none, with the files N_GW_new, Si, Ti_sv, Br_GW. Atoms were moved without spin. r²SCAN's final run was repeated from starting moments for the glass alone, and for another structure if that or a rough test of its own gained over 0.01 eV. The lower counts, and the other methods have no spin. r²SCAN favours moments, so a few μB in a cell needn't mean that the real glass is magnetic. The potential's own forces on the glass alone were subtracted from it, and we added weak springs against the glass's rearrangements, which it puts too low. Sites and tops were ranked by DFT's single points, less the potential's estimate of their further relaxation, and it also chose the steps of DFT's relaxations. The highest saddle was converged on DFT's forces, has a negative curvature along its mode, and was relaxed to both sides. The energies of the other sites and tops are r²SCAN's single points at structures that the potential relaxed, and so are too high, and can lie over the converged saddle. The chain's neighbours and jumps are all the potential's, and its sample of places is spread evenly over the potential's ranking.", "lab_check": "This sort of case hasn't been checked against measurements. For H in metallic glasses, the same calculation mostly gave barriers that were too high, by 30 to 80%, and too low a D.", "known_errors": "Six cells with H, O or F were repeated in r²SCAN in four ways: on a 3×3×3 mesh, at 600 eV with more exact PAW files, relaxed on the final settings, and in a second program (our DFT code). The activation energy of diffusion moved by at most 0.08 eV or 6%, and the solution energy by at most 0.03 eV or 14% for H, and 0.11 eV or 3% for O and F. The search can err by more. A harder map, from another seed, changed neither energy in three cells with H. In six with O or F it left the solution energy alone, and changed the activation energy by −7 to +3%, or once by −13% through a fall of the glass's own. In three with Cl it moved the solution energy by −0.9 to +0.2 eV (up to 70%), and the activation energy by −8 to +39%. Relaxing four more sites in DFT gave a lower total energy in 2 of 12 cells with O or F, by 8 and 24% of the activation energy, perhaps through falls of the glass's own. No other guest had these tests. They came before a further search, with the guest in each host atom's place, which a cell names if it had it. Between the cells of one glass, the activation energy of diffusion has a standard deviation of about 15%. The solution energy's is 0.06 eV for H in alloys and 0.2 eV in nitrides and carbides (of a typical 0.4 eV), 0.2 to 0.3 eV for N, O and F (about 10%), 0.3 to 0.4 eV for B, C and Cl (35 to 50%), and 0.2, 0.45 and 0.7 eV for He, S and Ar (about 20%). Br's is 0.7 eV, as large as its typical value. A smaller difference between two hosts may be chance.", "the_host": {"cells": "3 periodic cells with no surface, chosen from four or five for a low energy and no strong Bragg peak, though so small a cell can be partly ordered or demixed. Learned potentials quenched them from the melt (NEP89, under 1 GPa, at about 90 K/ps; PET-MAD-S 1.6 at about 200 K/ps), with springs to keep hot anions from pairing. The learned PET-MAD-S 1.6 annealed each briefly and kept whichever of 470 or more local disturbances, swaps of unlike atoms among them, lowered it, and r²SCAN relaxed it to about zero stress, in our DFT code, which also gave its density and modulus. Such a glass can still settle further, and a deposited film can be more porous, less pure or crystalline.", "atoms_in_a_cell": {"N": 50, "Si": 26, "Ti": 40}, "density_g_cm3": 4.0, "rough_bulk_modulus_GPa": 170.0, "N_within_2.2_Å_of_a_Si_by_cell": [2.0, 2.1, 1.8]}, "definitions": "The guest is one added, neutral atom in a cell of fixed size. No atom is taken out, so a slow reaction with the film could end lower. Its solution energy is that of the lowest site found, over the glass and one atom's share of Br₂ gas, in the same method. The activation energy of permeation is that of the highest saddle on the lowest chain of hops found that repeats without end, in whichever direction is easiest, from the same zero, and can be negative. That of diffusion is the difference of the two. Both are for a dilute guest that has found the lowest site, with no pores, surfaces or other guests, and none of the three includes vibrations. A chain restores the glass once in each period, so any easier way that leaves it changed, as by trading places with its atoms, is missed. Sites at which the potential shows that the glass has had a fall of its own aren't used. Where DFT still finds that the glass's moves at the site or the saddle lower it without the guest, that energy counts from the lower glass. The guest's own damage can hide such a fall, and none is taken out of the total energies of the chain and the other places. Vibrations are the guest's own, harmonic, with the host held, and at the saddle the two highest count. All three can be real there, since the unstable mode also moves the host. A zero-point term is to be added to its energy. D can be off by several orders of magnitude, and by most when cold. It's the chain's mean squared jump times the quantum harmonic rate from the lowest site over the highest saddle, with no tunnelling, no other sites filled and no other saddles. Its mean over the cells is geometric. A partial volume comes from the rise in pressure and the host's rough bulk modulus, and so does the estimated change at a relaxed volume, which isn't included in any value. Neighbours are at most 15% farther than the nearest atom, or 28% once each distance is divided by the sum of the two covalent radii. atoms_near gives the x, y and z from the guest, in Å, of the atoms within 3.4 Å. Charges are Bader's.", "means_over_the_cells": {"solution_energy_eV": {"r²SCAN": -1.03, "PBEsol": -1.29, "RPBE": -0.45}, "activation_energy_of_permeation_eV": {"r²SCAN": 4.62, "PBEsol": 4.25, "RPBE": 4.8}, "activation_energy_of_diffusion_eV": {"r²SCAN": 4.88, "PBEsol": 4.85, "RPBE": 4.72}, "zero-point_terms_eV": {"r²SCAN": {"solution_energy": 0.02, "activation_energy_of_permeation": 0.02, "activation_energy_of_diffusion": 0.0}}, "log10_of_D_in_m²_per_s": {"25 °C": {"r²SCAN": -89.9, "PBEsol": -89.4, "RPBE": -87.2, "spread": 2.7}, "100 °C": {"r²SCAN": -73.3, "PBEsol": -72.9, "RPBE": -71.2, "spread": 2.1}, "400 °C": {"r²SCAN": -43.9, "PBEsol": -43.7, "RPBE": -42.8, "spread": 1.2}}, "log10_of_the_ideal_gas's_pressure_in_bar_that_half_fills_the_lowest_site": {"25 °C": {"r²SCAN": -24.9, "PBEsol": -33.4, "RPBE": -5.2, "spread": 28.2}, "100 °C": {"r²SCAN": -18.0, "PBEsol": -24.8, "RPBE": -2.3, "spread": 22.5}, "400 °C": {"r²SCAN": -5.9, "PBEsol": -9.7, "RPBE": 2.8, "spread": 12.5}}}, "methods_agree_on_the_sign_of": {"solution_energy": true, "activation_energy_of_permeation": true}, "methods'_spread_as_a_%_of_the_activation_energy_of_diffusion": 3, "by_cell": {"cell 1": {"search": "On the potential, 220 starts, 100 shakes of the lower sites and 627 rough paths gave sites at 89 places over 1 Å apart, and 40 saddles. No saddles were found to join 21 of the paths that were refined, which count by their highest points. In its further search for the lowest site, 1384 starts had the guest in a host atom's place, and that atom in a hole beside it.", "solution_energy_eV": {"PBEsol": -0.6, "RPBE": 0.07}, "activation_energy_of_permeation_eV": {"r²SCAN": 4.62, "PBEsol": 4.25, "RPBE": 4.8}, "activation_energy_of_diffusion_eV": {"r²SCAN": 4.88, "PBEsol": 4.85, "RPBE": 4.72}, "r²SCAN": {"lowest_site": {"neighbours_Å": "Ti 2.52, Ti 2.63, Ti 2.69, Ti 2.71", "charge_e": -0.66, "cell's_moment_μB": {"with_the_guest": 1.41, "glass_alone": 2.04}, "wavenumbers_per_cm": "129, 173, 216", "partial_volume_Å³": 26.4, "estimated_change_at_a_relaxed_volume_eV": -0.3, "host's_largest_move_Å": "N 4.26", "without_the_guest": "the glass relaxes to another state, at +2.38 eV on the searches' settings", "atoms_near": "Ti -1.10 0.27 -2.26; Ti 0.74 -2.49 0.39; Ti 0.49 1.35 2.28; Ti 2.02 -0.56 -1.73; N -0.35 -2.05 2.06; N 1.77 -0.11 2.44; N -0.73 2.38 -1.78; N 0.29 -1.03 -2.99; N -1.12 0.62 3.02; N -0.97 -3.02 -0.93; N -2.92 0.87 -1.44; Si 3.05 0.32 1.42; N 3.37 -0.41 -0.10"}, "highest_saddle": {"neighbours_Å": "Ti 2.40, Ti 2.42, Ti 2.44, N 2.57, Ti 2.59, N 2.71, Ti 2.74", "charge_e": -0.65, "cell's_moment_μB": {"with_the_guest": 0.0, "glass_alone": 2.04}, "wavenumbers_per_cm": "106, 236, 277", "partial_volume_Å³": 25.8, "estimated_change_at_a_relaxed_volume_eV": -0.29, "host's_largest_move_Å": "Ti 1.21", "without_the_guest": "the glass relaxes to another state, at +1.34 eV on the searches' settings", "atoms_near": "Ti -2.30 -0.38 -0.56; Ti 0.76 -1.35 1.87; Ti 1.73 1.66 0.44; N -1.29 -1.99 -1.00; Ti -0.64 1.99 -1.53; N 2.57 -0.07 0.87; Ti 0.50 -2.06 -1.74; N 0.97 1.08 -2.38; N -2.21 1.81 -0.22; N 0.31 3.07 -0.08; N 2.10 -2.21 -0.66"}, "total_energies_over_the_lowest_site's_on_the_searches'_settings_eV": {"an_even_sample_of_the_places": [["1 N, 4 Ti", 1.98], ["1 N, 1 Si, 5 Ti", 2.73], ["1 N, 3 Ti", 2.95], ["3 N, 1 Si, 4 Ti", 3.53], ["1 N, 1 Si, 1 Ti", 4.46], ["5 N, 3 Si, 3 Ti", 4.12], ["1 N, 1 Si, 5 Ti", 4.35], ["2 Si, 4 Ti", 4.89], ["3 N, 5 Ti", 5.32], ["3 N, 2 Si, 4 Ti", 6.2]], "one_period_of_the_chain": [{"from": "2 N, 4 Ti", "site_eV": 3.63, "jump_Å": 2.5, "through": "2 N, 5 Ti", "converged_saddle_eV": 4.92}, {"from": "1 N, 4 Ti", "site_eV": 2.69, "jump_Å": 1.4, "through": "1 N, 2 Si, 6 Ti", "rough_path's_top_eV": 3.41}, {"from": "2 N, 1 Si, 6 Ti", "site_eV": 3.35, "jump_Å": 0.1, "through": "1 Si, 5 Ti", "top_eV": 3.54}, {"from": "1 N, 2 Si, 5 Ti", "site_eV": 2.58, "jump_Å": 0.1, "through": "1 N, 2 Si, 5 Ti", "top_eV": 3.43}, {"from": "1 N, 2 Si, 5 Ti", "site_eV": 3.03, "jump_Å": 0.1, "through": "1 N, 2 Si, 5 Ti", "top_eV": 3.01}, {"from": "1 N, 3 Si, 5 Ti", "site_eV": 2.72, "jump_Å": 0.6, "through": "1 N, 3 Si, 4 Ti", "top_eV": 3.02}, {"from": "1 N, 2 Si, 3 Ti", "site_eV": 2.81, "jump_Å": 1.5, "through": "1 Si, 3 Ti", "top_eV": 2.89}, {"from": "4 N, 1 Si, 4 Ti", "site_eV": 2.45, "jump_Å": 0.3, "through": "5 N, 2 Si, 4 Ti", "top_eV": 3.51}, {"from": "3 N, 2 Si, 4 Ti", "site_eV": 2.93, "jump_Å": 0.5, "through": "3 N, 1 Si, 5 Ti", "top_eV": 2.96}, {"from": "3 N, 1 Si, 5 Ti", "site_eV": 0.67, "jump_Å": 0.1, "through": "3 N, 1 Si, 5 Ti", "top_eV": 1.02}, {"from": "3 N, 1 Si, 5 Ti", "site_eV": 1.05, "jump_Å": 0.7, "through": "2 N, 1 Si, 4 Ti", "top_eV": 2.02}, {"from": "3 N, 2 Si, 4 Ti", "site_eV": 1.8, "jump_Å": 0.5, "through": "3 N, 2 Si, 3 Ti", "top_eV": 4.45}, {"from": "2 N, 1 Si, 2 Ti", "site_eV": 3.87, "jump_Å": 3.2, "through": "1 N, 1 Si, 2 Ti", "rough_path's_top_eV": 4.94}, {"from": "1 Si, 5 Ti", "site_eV": 2.07, "jump_Å": 2.8, "through": "1 N, 1 Si, 4 Ti", "rough_path's_top_eV": 3.52}, {"from": "6 N, 1 Si, 3 Ti", "site_eV": 2.05, "jump_Å": 0.6, "through": "4 N, 1 Si, 4 Ti", "top_eV": 2.4}, {"from": "3 N, 1 Si, 3 Ti", "site_eV": 2.33, "jump_Å": 0.2, "saddle": "none on the potential"}, {"from": "3 N, 1 Si, 4 Ti", "site_eV": 2.39, "jump_Å": 0.1, "through": "3 N, 1 Si, 3 Ti", "rough_path's_top_eV": 2.57}, {"from": "3 N, 1 Si, 3 Ti", "site_eV": 2.58, "jump_Å": 2.0, "through": "3 N, 3 Ti", "top_eV": 4.09}, {"from": "2 N, 4 Ti", "site_eV": 3.64, "jump_Å": 0.4, "saddle": "none on the potential"}]}}}, "cell 2": {"search": "On the potential, 220 starts, 100 shakes of the lower sites and 653 rough paths gave sites at 97 places over 1 Å apart, and 37 saddles. No saddles were found to join 28 of the paths that were refined, which count by their highest points. In its further search for the lowest site, 1380 starts had the guest in a host atom's place, and that atom in a hole beside it.", "solution_energy_eV": {"r²SCAN": -0.38, "PBEsol": -0.64, "RPBE": 0.12}, "no_activation_energy": "DFT converged no saddle at the highest top of the lowest chain. r²SCAN's single point at the potential's structure for that top lies 5.08 eV over the lowest site, in total energy on the searches' settings.", "r²SCAN": {"lowest_site": {"neighbours_Å": "Ti 2.57, Ti 2.61, Ti 2.70, Ti 2.73, N 2.76, Ti 2.87, N 2.92", "charge_e": -0.74, "cell's_moment_μB": {"with_the_guest": 1.85, "glass_alone": 0.73}, "wavenumbers_per_cm": "142, 176, 200", "partial_volume_Å³": 16.5, "estimated_change_at_a_relaxed_volume_eV": -0.06, "host's_largest_move_Å": "Ti 2.17", "without_the_guest": "the glass relaxes to another state, at -0.12 eV on the searches' settings", "atoms_near": "Ti 0.22 2.51 0.49; Ti 1.81 -1.68 0.87; Ti 2.32 0.45 -1.29; Ti -2.70 0.05 0.40; N 2.65 0.09 0.77; Ti -0.92 -2.41 1.26; N -1.90 -0.81 2.06; Si -2.19 0.71 -2.01; N -0.25 -1.86 -2.50; N -2.33 -2.18 -0.28; N 0.57 -3.19 -0.25; Si 1.23 -2.53 -1.74; Ti -0.11 1.93 -2.70; N 1.19 0.34 -3.10; N 2.67 -1.71 -1.19"}, "total_energies_over_the_lowest_site's_on_the_searches'_settings_eV": {"an_even_sample_of_the_places": [["2 N, 1 Si, 5 Ti", 2.19], ["3 N, 4 Ti", 2.4], ["2 N, 1 Si, 4 Ti", 2.2], ["1 N, 5 Ti", 2.97], ["4 N, 3 Si, 4 Ti", 3.47], ["1 N, 1 Si, 4 Ti", 3.92], ["2 N, 2 Si, 4 Ti", 4.32], ["3 N, 1 Si, 5 Ti", 4.61], ["3 N, 2 Si, 4 Ti", 5.06], ["3 N, 3 Si, 4 Ti", 5.25]]}}}, "cell 3": {"search": "On the potential, 220 starts, 100 shakes of the lower sites and 986 rough paths gave sites at 74 places over 1 Å apart, and 15 saddles. No saddles were found to join 13 of the paths that were refined, which count by their highest points. Of its 210 minima, 8 weren't used, as the glass there had made a move that, on the potential, also lowers it without the guest. In its further search for the lowest site, 1349 starts had the guest in a host atom's place, and that atom in a hole beside it.", "solution_energy_eV": {"r²SCAN": -2.47, "PBEsol": -2.63, "RPBE": -1.55}, "no_activation_energy": "DFT converged no saddle at the highest top of the lowest chain. r²SCAN's single point at the potential's structure for that top lies 6.81 eV over the lowest site, in total energy on the searches' settings.", "r²SCAN": {"lowest_site": {"neighbours_Å": "Ti 2.62, Ti 2.72, Ti 2.74", "charge_e": -0.71, "cell's_moment_μB": {"with_the_guest": 0.0, "glass_alone": 0.0}, "wavenumbers_per_cm": "106, 128, 169", "partial_volume_Å³": -1.0, "estimated_change_at_a_relaxed_volume_eV": 0.0, "host's_largest_move_Å": "N 5.28", "without_the_guest": "the glass relaxes to another state, at +0.24 eV on the searches' settings", "atoms_near": "Ti -2.34 1.06 -0.54; Ti 1.33 -2.30 -0.62; Ti 0.28 2.66 0.56; N 1.35 -2.42 1.31; N 1.48 2.59 -0.93; N -2.10 0.11 -2.32"}, "total_energies_over_the_lowest_site's_on_the_searches'_settings_eV": {"an_even_sample_of_the_places": [["2 N, 3 Ti", 1.11], ["1 N, 4 Ti", 3.05], ["1 N, 5 Ti", 3.42], ["5 Ti", 4.08], ["1 Si, 5 Ti", 4.32], ["1 Si, 2 Ti", 4.76], ["4 N, 1 Si, 3 Ti", 5.52], ["2 Si, 3 Ti", 5.04], ["1 Si, 4 Ti", 5.75], ["2 N, 1 Si, 4 Ti", 7.67]]}}}}, "doubts": ["Some of these results are doubtful; see the notes after them."], "notes_on_the_results": {"doubts": ["In cell 1, at the lowest site one of the host's N atoms has moved 4.3 Å, to another place. The search can miss lower sites of that sort, and the way to this one wasn't calculated.", "In cell 2, some or all of the glass's moves at the lowest site lead, without the guest, to a state 0.09 eV lower in r²SCAN. That energy counts from the lower glass, and the values that rest on it are unsure by as much.", "In cell 2, at the lowest site one of the host's Ti atoms has moved 2.2 Å, to another place. The search can miss lower sites of that sort, and the way to this one wasn't calculated.", "In cell 3, at the lowest site one of the host's N atoms has moved 5.3 Å, to another place. The search can miss lower sites of that sort, and the way to this one wasn't calculated.", "The mean activation energies are over only 1 of the 3 cells."]}, "run_times": ["r²SCAN relaxation of the glass alone, in VASP, 3 runs (116 atoms): 669 to 1,014 s each on 16 vCPUs (AMD EPYC, Intel Xeon).", "a map of the guest's sites and hops on the learned potential PET-MAD-S 1.6, 3 runs (117 atoms): 5,666 to 6,375 s each on 32 vCPUs (AMD EPYC, Intel Xeon).", "r²SCAN single points, relaxations and vibrations at the guest's sites, in VASP, 6 runs (117 atoms): 761 to 4,177 s each on 32 vCPUs (AMD EPYC, Intel Xeon).", "final r²SCAN single point without spin, in VASP, 11 runs (116 to 117 atoms): 695 to 1,887 s each on 32 vCPUs (AMD EPYC, Intel Xeon).", "final r²SCAN single point with spin, in VASP, 8 runs (116 to 117 atoms): 2,039 to 4,265 s each on 32 vCPUs (AMD EPYC, Intel Xeon).", "r²SCAN single points with and without spin, in VASP, 8 runs (116 to 117 atoms): 528 to 1,053 s each on 16 vCPUs (AMD EPYC, Intel Xeon).", "final PBEsol single point without spin, in VASP, 11 runs (116 to 117 atoms): 246 to 547 s each on 32 vCPUs (AMD EPYC, Intel Xeon).", "final RPBE single point without spin, in VASP, 11 runs (116 to 117 atoms): 384 to 750 s each on 32 vCPUs (AMD EPYC, Intel Xeon).", "r²SCAN relaxation of the glass with its guest taken out, in VASP, 26 runs (116 atoms): 673 to 3,124 s each on 16 vCPUs (AMD EPYC, Intel Xeon).", "r²SCAN single points, saddles and vibrations along the guest's chains of hops, in VASP, 3 runs (117 atoms): 8,948 to 20,933 s each on 32 vCPUs (AMD EPYC, Intel Xeon).", "the guest in the host's atoms' places, on the learned potential PET-MAD-S 1.6, 3 runs (117 atoms): 2,064 to 3,880 s each on 32 vCPUs (AMD EPYC, Intel Xeon).", "r²SCAN single points of the guest's gas or crystal, in VASP (2 atoms): 250 s on 16 vCPUs (Intel Xeon).", "PBEsol single points of the guest's gas or crystal, in VASP (2 atoms): 216 s on 16 vCPUs (AMD EPYC).", "RPBE single points of the guest's gas or crystal, in VASP (2 atoms): 210 s on 16 vCPUs (Intel Xeon)."]}